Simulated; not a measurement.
{"formula": "HfPd2Au4", "space_group": "C2/m", "property": "optical response and colour of a metal", "method": {"name": "r²SCAN", "program": "dft", "known_error": "In our tests on 21 metals, its reflectance near 633 nm missed the measured one by 4 percentage points in the median, but by 19 to 28 in copper, TiN and AuAl₂, and in an earlier test by 38 in VN."}, "notes": ["The spectrum is that of independent particles, without local fields or spin–orbit coupling. The free electrons' damping isn't calculated, but taken as 0.1 eV. The transitions between bands are smeared by 0.1 eV, and their lifetimes, which would smooth peaks and dips, are left out.", "A reflectance is a flat surface's at normal incidence, and the colour is that of its mirror reflection in daylight. They and ε are means over polarisations. The film is free-standing and has that mean ε, and the sunlight is AM1.5G. The sphere is far smaller than the wavelength, and a value for a range is a mean over photon energy.", "r²SCAN puts the filled d bands of Au too high, so any transitions from them begin too low, in a true metal by some tenths of an eV.", "The lowest plasmon is taken as the first energy at which ε₁ rises through zero with an ε₂ under 2, or under 5 if that zero is sharp."], "structure": {"cell": {"a": 8.183, "b": 7.944, "c": 3.915, "beta": 91.58}, "sites": [["Hf", "2a", 0, 0, 0], ["Pd", "4i", 0.2399, 0, 0.5022], ["Au", "4e", 0.25, 0.25, 0], ["Au", "4h", 0, 0.2682, 0.5]], "relaxed_in": "r²SCAN", "starting_structure": "a calculated one from the Alexandria database"}, "values": {"unscreened_plasma_energy_of_free_electrons_eV": 3.61, "least_unscreened_plasma_energy_over_polarisations_eV": 2.74, "polarisation_of_plasmon_and_onset": "in the direction in which the crystal conducts best", "lowest_plasmon_eV": null, "interband_onset_eV": null, "reflectance_percent": {"450 nm": 57, "550 nm": 55, "633 nm": 59, "650 nm": 59}, "permittivity_at_633_nm": {"ε1": -1.1, "ε2": 27}, "interband_ε2": {"0.5 eV": 40, "0.75 eV": 43, "1 eV": 38, "1.25 eV": 35, "1.5 eV": 32, "2 eV": 26, "3 eV": 17, "5 eV": 6.3}, "plasmonic_quality_−ε1/ε2_at_633_nm": 0.04, "colour_CIELAB": {"L*": 80, "a*": 3, "b*": -1, "C*": 3}, "sunlight_absorbed_by_an_opaque_piece_percent": 41, "daylight_through_a_10_nm_film_percent": 20, "width_of_hyperbolic_range_eV": 0.0, "absorption_of_a_small_sphere_in_water_um2_per_um3": {"400 to 700 nm": 13, "700 to 1350 nm": 4.1}, "mean_interband_ε2_from_800_to_2500_nm": 38}, "ground_state": {"method": "r²SCAN", "program": "dft", "energy_above_hull_meV_per_atom": 71, "magnetic_order": "none"}, "notes_on_the_results": {"notes": ["The free electrons' plasma energy is 3.61 eV (4.4 at 37° from a, 3.5 along b and 2.7 at 39° from c). The plasmon is given for light polarised in the direction in which the crystal conducts best. That polarisation's ε₁ first rises through zero at 2.23 eV, but with an ε₂ of 18 that is too damped to count as a plasmon. That polarisation has no plasmon up to 24 eV.", "For light polarised in the direction in which the crystal conducts best, the ε₂ of the transitions between bands is already over 1 at 0.3 eV, the lowest energy that is looked at, so no onset is given.", "At 633 nm, by axis, ε is −2.8 + 27i along b, −2.5 + 25i at 14° from a and 1.9 + 28i at 16° from c. Depending on the polarisation, the reflectance runs from 55 to 61%, a contrast of 5 points by the unrounded values.", "The absorption of a small sphere of it in water has no strong, clear peak between 0.5 and 5 eV, but rises to 77 μm² per μm³ by 5 eV. The sphere's plasmon needs ε₁ near −3.5 and a small ε₂.", "From 0.41 eV to 2.82 eV, ε₁ is negative for one polarisation and positive for another, and that is the widest of several such stretches. But to count as hyperbolic it has to be larger in size than ε₂ in both, and no such range is 0.05 eV wide. Within that stretch it comes nearest at 0.88 eV, where ε is −23 + 47i at 42° from a and 37 + 41i at 43° from c.", "The remaining notes are on the crystal's structure and ground state.", "Another structure of this formula, one built by analogy with a form of Pd₂CuAu₄, in space group C2/m too but with its atoms arranged differently, lies 64 meV per atom below the crystal."]}, "run_times": {"this_property": ["r²SCAN single point with independent-particle optics (7 atoms, 512 k-points, 123 bands, k·p interpolation between the k-points): 3.3 min on 4 vCPUs (Intel Xeon)."]}}